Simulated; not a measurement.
{"formula": "MgSb2O4", "space_group": "P4_2/mbc", "property": "point defect", "of": {"defect": "O vacancy", "site": ["O", "8h", 0.1341, 0.4002, 0]}, "method": {"name": "r²SCAN supercell at one k-point, searched from several starting structures in PBEsol, corrected for its size, and set against HSE06's band edges", "program": "VASP 6.6.1, with our DFT code for the band edges and the permittivity, and pydefect 0.10.1 for the correction", "known_error": "Seven anion vacancies' levels were 0.6 eV from measured ones on average; formation energies were 0.5 eV off for Schottky and Frenkel pairs, nearly all in halides, and a like calculation of neutral oxygen vacancies was 0.8 eV off."}, "notes": ["The remaining notes are on the crystal's structure and ground state.", "The gap in r²SCAN is typically 20 to 30% too narrow, by our tests."], "caution": "Some of these results are doubtful; see the notes after them.", "structure": {"cell": {"a": 8.506, "c": 5.957}, "sites": [["Mg", "4d", 0, 0.5, 0.25], ["Sb", "8h", 0.1651, 0.1751, 0], ["O", "8g", 0.1773, 0.6773, 0.25], ["O", "8h", 0.1341, 0.4002, 0]], "relaxed_in": "r²SCAN", "starting_structure": "a calculated one from the Materials Project"}, "values": {"host_band_gap_eV": 3.42, "stable_charges": [2, 1, 0], "further_charges_may_be_stable": true, "transition_levels": [{"charges": "+2/+1", "above_valence_band_eV": 1.9, "below_conduction_band_eV": 1.52}, {"charges": "+1/0", "above_valence_band_eV": 1.9, "below_conduction_band_eV": 1.52}], "formation_energy_with_fermi_level_at_valence_band_top_eV": {"+2": -1.73, "+1": 0.17, "0": 2.08}, "formation_energy_with_fermi_level_in_mid_gap_eV": 1.7, "growth_for_these_energies": {"favours_the_defect": "most", "chemical_potentials_from_elements_at_0_K_eV": {"O": -2.48}, "in_equilibrium_with": ["elemental Sb", "solid MgO from the Materials Project"]}, "opposite_growth": {"chemical_potentials_from_elements_at_0_K_eV": {"O": -2.11}, "in_equilibrium_with": ["solid MgSb₂O₆ from the Materials Project"], "adds_to_formation_energy_eV": 0.37}, "unpaired_electrons": {"+2": 0, "+1": 1, "0": 0}, "capture_of_a_carrier": {"charge_before": 1, "captures": "hole", "zero_phonon_line_eV": 1.9, "relaxation_energy_eV": 1.54, "mean_phonon_energy_meV": 27, "huang_rhys_factor": 57.1, "classical_barrier_to_nonradiative_capture_eV": 0.02, "emission_peak_if_radiative_eV": null, "emission_width_at_300_K_eV": null}}, "ground_state": {"method": "r²SCAN", "program": "our DFT code", "energy_above_hull_meV_per_atom": 0, "magnetic_order": "none"}, "notes_on_the_results": {"notes": ["Charges from +2 to 0 were calculated, in a supercell of 56 atoms whose images lie 10.4 Å apart. There, at one mean-value k-point, away from Γ, VASP relaxed seven defect structures with PBEsol, and then, with r²SCAN, the best at each charge that the defect held. A relaxation stops, often at its first step in the second functional, once it is predicted to gain under 4 meV more in the first or 8 meV in the second, and that gain is counted. One that runs out of steps may have up to 50 meV left. The size correction (after Kumagai and Oba) uses a static permittivity of 8.3 to 10.5 by axis. Of two sites it is on the one that is lowest at a charge of +2, by 0.52 eV in PBEsol. Its other charges were started only there, and on another site its levels may differ.", "Aligned by the mean electrostatic potential, HSE06's valence-band top lies 0.44 eV below r²SCAN's, and its conduction-band bottom 0.18 eV above r²SCAN's, whose gap is 2.81 eV with the supercell's settings. These values leave out spin–orbit coupling, which narrows the ground state's gap by 0.02 eV. Unless it is said below, a deep level stays put while those edges move, so its depth changes by that edge's shift.", "At a charge of +2, its nearest Sb (at first 1.93 Å away) moves about 0.8 Å outwards, and its 2 nearest Mg (at first 2.06 Å away) move about 0.2 Å outwards. At a charge of +1, with one unpaired electron and 58% of the atoms' spin on one Sb, its nearest Sb (at first 1.93 Å away) moves about 0.1 Å outwards, and its 2 nearest Mg (at first 2.06 Å away) move about 0.15 Å outwards. At a charge of 0, its nearest Sb (at first 1.93 Å away) moves about 0.3 Å inwards, and its 2 nearest Mg (at first 2.06 Å away) move about 0.1 Å outwards.", "At a charge of +1 the defect can capture a hole from the valence-band top, which frees 1.90 eV. The atoms then move, by 8.4 amu^½ Å in mass-weighted distance, and give 1.54 eV to phonons, so the emission peaks at 0.36 eV. Of that relaxation, 0.26 eV is the correction for the cell's size, mostly for the ions' polarisation beyond it. The motion and its forces are only those within the cell. By the forces that set off that motion, the phonons' mean energy is 27 meV, and so the Huang–Rhys factor is 57. That makes the band 0.48 eV wide at half its height in the cold, and 0.69 eV at 300 K. The two states' parabolas cross 0.02 eV up, which is the classical barrier to capture without light. Any error in HSE06's gap passes into these energies. Stiff modes rule the phonons' mean energy, so the Huang–Rhys factor is a lower bound. By these energies so much of what the capture frees goes to phonons that it would hardly give light, so its peak and width are only for information. In our tests in GaN, this method's emission peaks were 0.15 to 0.9 eV too low.", "No run was made at a negative charge, since the search stops where PBEsol shows no level of the defect's own for more electrons, so such a state isn't ruled out.", "A separate search, for the crystal's neutral vacancies, which our DFT code relaxed from a learned potential's guesses, found this defect lower, with a formation energy at the valence-band top of 1.45 eV at a charge of 0, though perhaps on another site. So a stable charge or a level may be missing or wrong here.", "O₂ is taken as no richer than at 1000 K and 1 bar, and all else is at 0 K. With the Fermi level less than 0.86 eV above the valence-band top its energy is below zero, so it would form until it had pushed the Fermi level back.", "The charge +1 is stable by only 0.01 eV, which is within this method's error, so it may not be stable at all. HSE06 often makes so wide a gap too narrow, by a few tenths of an eV or, in the widest, by over 2 eV, so levels may lie further from one edge or both than is given, and one just inside the true gap may be missed. The edges' error also passes into the formation energies of charged states, and of those with a shallow or localised carrier."]}, "run_times": {"this_property": ["Our DFT code, r²SCAN single point (28 atoms, 24 k-points): 15 s on 4 vCPUs (Intel Xeon Platinum 8175M).", "Our DFT code, HSE06 single point (28 atoms, 36 k-points): 1.9 min on 16 vCPUs (AMD EPYC).", "Our DFT code, r²SCAN single point with band energies (28 atoms, 54 k-points, bands at 4 k-points): 14 s on 4 vCPUs (Intel Xeon 6975P-C).", "Our DFT code, r²SCAN DFPT Γ-point phonons, permittivity and Born charges with their ground state (28 atoms, 54 k-points, further k-points of its own for the field's response): 5.7 min on 4 vCPUs (AMD EPYC 9R45).", "pydefect, finite-size charge corrections, 9 runs: 2 to 3 s each on 4 vCPUs, summing to 22 s.", "Its runs, timed or not, include those on the perfect crystal, and any on an element, but not those behind its hull of competing phases."]}}